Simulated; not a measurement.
{"material": "amorphous B₃₅Si₃₃Al₃₂ oxynitride with 38% N", "nominal_atomic_percent": {"Al": 13.34, "B": 14.59, "N": 22.16, "O": 36.16, "Si": 13.75}, "how_its_cells_were_made": "The learned potential PET-MAD-S 1.6 cooled 6 melts of about 102 atoms (starting temperature 3600 to 4400 K) at 100 to 120 K/ps, with its pressure corrected to DFT's, to 45% of their starting temperature, and then to 300 K in a few ps. VASP, in r²SCAN+rVV10 without spin, then relaxed each glass's atoms and volume at 0 K. Springs kept the hot anions from pairing. So fast a quench leaves more disorder than a real glass has, and the composition may really crystallise or unmix.", "caution": "Some of these results are doubtful; see the notes after them.", "cell": "Number 2 of 6. One cell's values scatter about the glass's.", "atoms_in_the_cell": {"Al": 13, "B": 15, "N": 22, "O": 37, "Si": 14}, "structure": {"method": "A learned potential's quench, last relaxed in r²SCAN+rVV10 by our DFT code.", "cubic_cell_side_angstrom": 10.559, "positions_angstrom": {"Al": [[4.12, 4.13, 1.87], [0.51, 10.42, 4.92], [0.75, 6.19, 8.5], [10.44, 4.05, 3.61], [4.85, 6.46, 4.39], [7.16, 0.14, 8.95], [1.42, 2.22, 1.41], [9.52, 8.67, 7.26], [8.77, 8.29, 4.76], [1.88, 2.53, 6.36], [1.6, 0.26, 10.17], [0.15, 3.13, 9.1], [2.99, 6.98, 2.75]], "B": [[8.34, 2.52, 10.18], [6.03, 10.07, 0.98], [3.43, 2.63, 10.23], [4.18, 4.58, 8.83], [1.79, 0.49, 7.38], [7.34, 8.65, 7.54], [2.24, 4.91, 4.93], [5.17, 8.29, 6.59], [5.05, 9.21, 2.98], [3.58, 1.85, 8.56], [7.55, 1.53, 1.89], [7.02, 6.86, 6.24], [6.71, 3.65, 0.91], [0.75, 9.06, 8.99], [3.25, 6.8, 8.96]], "N": [[4.57, 2.89, 3.16], [7.98, 7.91, 6.4], [2.86, 1.47, 7.45], [2.79, 3.34, 0.72], [5.72, 7.26, 5.75], [5.22, 1.94, 5.39], [0.83, 4.95, 4.97], [4.98, 10.43, 3.72], [1.88, 8.21, 2.05], [1.37, 10.19, 8.37], [4.06, 3.13, 9.06], [3.56, 5.53, 9.68], [0.74, 9.19, 10.39], [5.93, 8.41, 7.87], [2.21, 10.07, 4.23], [2.89, 3.71, 5.43], [9.24, 3.55, 5.05], [5.69, 4.49, 0.82], [7.28, 1.82, 3.41], [4.21, 8.19, 3.64], [8.23, 9.46, 8.25], [7.68, 2.76, 0.95]], "O": [[2.78, 5.5, 1.72], [4.87, 5.15, 7.77], [7.6, 6.24, 1.78], [5.97, 7.08, 10.51], [1.13, 4.54, 9.48], [9.6, 0.95, 4.33], [0.46, 3.21, 7.25], [6.52, 3.26, 7.27], [3.82, 8.01, 9.38], [8.11, 9.42, 3.62], [1.23, 6.55, 10.52], [8.14, 1.33, 9.61], [1.96, 0.46, 1.51], [0.07, 9.88, 3.0], [3.06, 5.93, 4.31], [1.03, 0.89, 6.22], [7.75, 1.37, 6.04], [0.72, 2.73, 2.85], [5.93, 0.8, 7.9], [2.35, 6.74, 7.98], [8.74, 0.72, 1.71], [8.99, 6.83, 3.92], [10.15, 9.09, 5.65], [6.32, 0.74, 1.4], [6.03, 9.72, 10.15], [4.16, 9.16, 6.21], [10.13, 5.55, 7.32], [3.32, 1.23, 9.89], [0.13, 7.95, 8.35], [5.09, 6.09, 2.59], [9.82, 7.52, 1.44], [5.59, 9.02, 1.74], [7.31, 5.6, 6.65], [5.35, 4.69, 5.19], [9.9, 5.02, 2.28], [0.74, 1.87, 10.27], [9.1, 3.48, 9.62]], "Si": [[5.42, 8.23, 9.49], [9.11, 10.52, 3.05], [4.4, 3.31, 4.81], [3.77, 9.55, 4.66], [6.11, 6.11, 1.26], [6.3, 1.76, 6.69], [0.73, 7.86, 0.84], [5.59, 1.51, 3.72], [9.11, 6.39, 2.37], [8.42, 2.1, 4.75], [10.29, 4.4, 6.18], [6.01, 4.67, 6.75], [1.69, 9.79, 2.63], [2.23, 5.09, 0.13]]}}, "density": {"method": "The volume that VASP's r²SCAN+rVV10 gave after the learned potential's quench.", "known_error": "It was 4% from the measured density (root mean square) in 45 oxide glasses and dense films.", "g_per_cm3": 2.55}, "thermal_conductivity": {"method": "Calculated by the harmonic theory of Allen and Feldman, in r²SCAN+rVV10 without spin, by our plane-wave PAW DFT code. That relaxed the cell's atoms again at its volume, to 0.003 eV/Å, and found its force constants by perturbation theory, at 500 eV and Γ. They were interpolated to 4×4×4 wavevectors, with the long-ranged forces of the Born charges. A mode's diffusivity sums its couplings to the others by the heat flux, and we gave that sum's delta function a Gaussian's standard deviation of 1.8 meV, which is four spacings of the lower half of the modes. The modes have Bose–Einstein statistics, and the structure is frozen at every temperature. Anharmonicity, the long free paths of sound waves, any electrons' heat and a film's interfaces are left out.", "known_error": "It usually reads low, and it failed its check on films. For about 55 bulk oxide glasses at room temperature, it gave a median 0.8 of the measured value, and 0.65 to 1.1 for eight in ten. About a quarter of those were measured as diffusivities, which we multiplied by our own heat capacities. For 19 oxide and nitride films the median was 0.8 too, but that range was 0.5 to 1.6, and it predicted the changes between one laboratory's films no better than assuming none. In–Zn and In–Ga–Zn oxides read 0.45 to 0.75, and no oxide of Hf or Zr could be checked. Other temperatures are nearly unchecked, and the cold values can be much lower still, as Si₃N₄'s was at 100 K.", "at_300_k_w_per_m_k": 1.02, "along_x_y_and_z_at_300_k_w_per_m_k": [0.862, 1.12, 1.08], "by_temperature_w_per_m_k": {"100 K": 0.431, "150 K": 0.645, "200 K": 0.807, "250 K": 0.928, "300 K": 1.02, "400 K": 1.14, "500 K": 1.22, "600 K": 1.27}}, "dielectric_response": {"method": "Perturbation theory in r²SCAN+rVV10 by our DFT code, on a shifted 2×2×2 mesh, with the ions' part from the harmonic modes at Γ. One soft mode can dominate that part in a cell.", "known_error": "These weren't themselves checked against measurements. In 356 oxide cells both constants were a median 2% above those of a method in VASP, whose static constant erred by about 25% against measured oxides. That one was 1.6 to 1.8 times too high for five of nine films with much La or Zr, and only 0.4 to 0.6 of the four highest measured constants, those of Nb₂O₅, SrTa₂O₆, LaLuO₃ and a bismuth borate.", "electronic_dielectric_constant": 2.89, "static_dielectric_constant": 6.09, "mean_born_charges_e": {"Al": 2.75, "B": 2.02, "N": -2.05, "O": -1.8, "Si": 3.25}}, "notes_on_the_results": {"caution": ["In this cell, as last relaxed in r²SCAN+rVV10 by our DFT code, boron has only two neighbours within 2 Å at 1 of 15 sites. The learned potential's fast quench often leaves such atoms, which a real glass needn't have. In r²SCAN+rVV10, cells with them typically have a harmonic mode at 1,800 to 2,100 cm⁻¹, which cells without them lack."]}, "run_times": ["r²SCAN+rVV10 relaxation, perturbation theory with a field and Allen–Feldman sums in our DFT code (101 atoms): 350 s on 16 vCPUs (AMD EPYC)."]}